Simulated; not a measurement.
{"formula": "Ti2Ta3Nb2", "space_group": "C2/m", "property": "optical response and colour of a metal", "method": {"name": "r²SCAN", "program": "dft", "known_error": "In our tests on 21 metals, its reflectance near 633 nm missed the measured one by 4 percentage points in the median, but by 19 to 28 in copper, TiN and AuAl₂, and in an earlier test by 38 in VN."}, "notes": ["The spectrum is that of independent particles, without local fields or spin–orbit coupling. The free electrons' damping isn't calculated, but taken as 0.1 eV. The transitions between bands are smeared by 0.1 eV, and their lifetimes, which would smooth peaks and dips, are left out.", "A reflectance is a flat surface's at normal incidence, and the colour is that of its mirror reflection in daylight. They and ε are means over polarisations. The film is free-standing and has that mean ε, and the sunlight is AM1.5G. The sphere is far smaller than the wavelength, and a value for a range is a mean over photon energy. The dip is the lowest clear local minimum from 390 to 750 nm, and its place is only rough.", "The lowest plasmon is taken as the first energy at which ε₁ rises through zero with an ε₂ under 2, or under 5 if that zero is sharp. The strongest peak of energy loss can lie far higher. Over 8 eV ε₁ often grazes zero, so the plasmon can be many eV wide, and another zero could have counted. Its energy hasn't been tested against measurement."], "structure": {"cell": {"a": 18.941, "b": 4.643, "c": 2.841, "beta": 95.39}, "sites": [["Ti", "4i", 0.1443, 0, 0.4642], ["Ta", "2a", 0, 0, 0], ["Ta", "4i", 0.2872, 0, 0.8872], ["Nb", "4i", 0.4288, 0, 0.2811]], "relaxed_in": "r²SCAN", "starting_structure": "a calculated one from the Alexandria database"}, "values": {"unscreened_plasma_energy_of_free_electrons_eV": 5.01, "least_unscreened_plasma_energy_over_polarisations_eV": 4.75, "polarisation_of_plasmon_and_onset": "in the direction in which the crystal conducts best", "lowest_plasmon_eV": 9.91, "interband_onset_eV": null, "reflectance_percent": {"450 nm": 48, "550 nm": 44, "633 nm": 55, "650 nm": 58}, "permittivity_at_633_nm": {"ε1": -4.7, "ε2": 11}, "dip_in_reflectance": {"wavelength_nm": 540, "reflectance_percent": 44}, "interband_ε2": {"0.5 eV": 142, "0.75 eV": 63, "1 eV": 37, "1.25 eV": 22, "1.5 eV": 15, "2 eV": 10, "3 eV": 16, "5 eV": 17}, "plasmonic_quality_−ε1/ε2_at_633_nm": 0.44, "colour_CIELAB": {"L*": 74, "a*": 7, "b*": -2, "C*": 7}, "sunlight_absorbed_by_an_opaque_piece_percent": 33, "daylight_through_a_10_nm_film_percent": 34, "width_of_hyperbolic_range_eV": 0.0, "absorption_of_a_small_sphere_in_water_um2_per_um3": {"400 to 700 nm": 17, "700 to 1350 nm": 3.8}, "mean_interband_ε2_from_800_to_2500_nm": 47}, "ground_state": {"method": "r²SCAN", "program": "dft", "energy_above_hull_meV_per_atom": 43, "magnetic_order": "none"}, "notes_on_the_results": {"notes": ["The free electrons' plasma energy is 5.01 eV (5.4 perpendicular to the ab plane, 4.9 along b and 4.8 along a). The plasmon is given for light polarised in the direction in which the crystal conducts best. That polarisation's ε₁ first rises through zero at 2.13 eV, but with an ε₂ of 11 that is too damped to count as a plasmon. The lowest zero that is sharp, or has little loss, is the plasmon at 9.91 eV.", "Up to 8 eV, the mean ε₂ of the transitions between bands has a local peak of 18 at 4.8 eV. For light polarised in the direction in which the crystal conducts best, the ε₂ of the transitions between bands is already over 1 at 0.3 eV, the lowest energy that is looked at, so no onset is given. A clear window, in which it stays under 1 just above the plasmon, is looked for only where the plasmon lies under 5 eV.", "At 633 nm, depending on the polarisation, the reflectance runs from 53 to 57%, a contrast of 4 points.", "Between 0.5 and 5 eV, a small sphere of it in water absorbs with its most prominent peak at 2.02 eV, where its cross-section for each volume is 20 μm² per μm³ and ε is −2.6 + 11i for the polarisation that absorbs most. By 5 eV that cross-section has risen further, to 31. The sphere's plasmon needs ε₁ near −3.5 and a small ε₂.", "From 4.41 eV to 4.60 eV, ε₁ is negative for one polarisation and positive for another, and that is the widest of several such stretches. But to count as hyperbolic it has to be larger in size than ε₂ in both, and no such range is 0.05 eV wide. Within that stretch it comes nearest at 4.48 eV, where ε is −0.57 + 18i nearly perpendicular to the bc plane and 0.44 + 16i at 5° from c."]}, "run_times": {"this_property": ["r²SCAN single point with independent-particle optics (7 atoms, 520 k-points, 260-point k-mesh for the optics, 119 bands, k·p interpolation between the k-points): 1.9 min on 4 vCPUs (AMD EPYC)."]}}